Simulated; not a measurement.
{"formula": "Y2Ti2Fe15", "space_group": "R-3m", "property": "Bader charges", "method": {"name": "r²SCAN, with Bader's analysis of the density", "program": "our DFT code", "known_error": "In our tests on over 100 crystals, our DFT code's and VASP's mean charges of an element differed by 0.01 e in the median, and by about 0.3 e at most, in perchlorates, where our DFT code's match a calculation with all the electrons."}, "notes": ["Sites are numbered by element in the order of the structure's list, and are given only where an element's atoms differ by 0.05 e or more.", "A Bader charge is not an oxidation state: in a salt it's usually smaller, and in an alloy it also counts how the atoms share the space.", "Our own script averages the atoms' charges, and gives any maximum of the density on a bond between two like atoms of a non-metal or metalloid to those atoms.", "Electrons between the atoms, as in an electride, count as an atom's unless the density has a maximum there.", "The remaining notes are on the crystal's structure and ground state.", "r²SCAN puts the magnetic metals Cr, Fe and Co too low in energy beside many of their compounds, so one that has been made can seem unstable, most of all where that element is among its competing phases.", "r²SCAN can give a metal moments that are too large, or that the real one lacks, and can choose the wrong order."], "values": {"mean_charges_e": {"Y": 1.64, "Ti": 1.1, "Fe": -0.36}, "charges_of_unlike_sites_e": {"Fe1": -0.5, "Fe2": -0.27, "Fe3": -0.39}, "mean_basin_volumes_Å3": {"Y": 14.9, "Ti": 11.0, "Fe": 14.5}}, "structure": {"cell": {"a": 8.616, "c": 12.552}, "sites": [["Y", "6c", 0, 0, 0.3491], ["Ti", "6c", 0, 0, 0.1027], ["Fe", "9d", 0.5, 0, 0.5], ["Fe", "18f", 0.2986, 0, 0], ["Fe", "18h", 0.1656, 0.8344, 0.4906]], "relaxed_in": "r²SCAN", "starting_structure": "a calculated one from the Alexandria database"}, "ground_state": {"method": "r²SCAN", "program": "our DFT code", "energy_above_hull_meV_per_atom": 27, "magnetic_order": "ferrimagnetic"}, "run_times": {"this_property": ["Our DFT code, r²SCAN single point with Bader charges (19 atoms, 400 k-points, spin-polarised): 35 s on 16 vCPUs (AMD EPYC)."]}}